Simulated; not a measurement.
{"formula": "KSi2P3", "space_group": "C2/c", "property": "relaxed structure and ground state", "method": {"name": "PBE", "program": "dft", "in_general": "The crystal is relaxed with density functional theory in a plane-wave PAW code, using PBE, a GGA functional, with spin. DFT starts from a learned potential's guess (PET-MAD or PET-OMat) where that lies near the starting structure, and from the starting structure too where the guess goes far. A few collinear magnetic orders are tried wherever a moment survives, and the relaxation keeps the starting symmetry unless such an order lowers it. All this is at 0 K, for perfectly ordered crystals, without zero-point energy, spin–orbit coupling, a Hubbard U or long-range dispersion forces."}, "structure": {"cell": {"a": 10.218, "b": 10.217, "c": 21.37, "beta": 96.87}, "sites": [["K", "8f", 0.0787, 0.1878, 0.0664], ["K", "8f", 0.1707, 0.4373, 0.4335], ["Si", "4e", 0, 0.0607, 0.25], ["Si", "4e", 0, 0.5643, 0.25], ["Si", "8f", 0.0307, 0.1875, 0.8727], ["Si", "8f", 0.2194, 0.4376, 0.6277], ["Si", "8f", 0.2482, 0.1875, 0.75], ["P", "8f", 0.0789, 0.3128, 0.5648], ["P", "8f", 0.1008, 0.4296, 0.1849], ["P", "8f", 0.1166, 0.0544, 0.6838], ["P", "8f", 0.1334, 0.1954, 0.3152], ["P", "8f", 0.1497, 0.3207, 0.8162], ["P", "8f", 0.1715, 0.0623, 0.9352]], "relaxed_in": "PBE", "starting_structure": "a measured one from the Crystallography Open Database", "before_relaxation": {"space_group": "C2/c", "cell": {"a": 10.133, "b": 10.138, "c": 21.118, "beta": 96.88}, "sites": [["K", "8f", 0.079, 0.1879, 0.067], ["K", "8f", 0.1706, 0.4373, 0.433], ["Si", "4e", 0, 0.061, 0.25], ["Si", "4e", 0, 0.564, 0.25], ["Si", "8f", 0.031, 0.1875, 0.8736], ["Si", "8f", 0.2192, 0.4375, 0.6266], ["Si", "8f", 0.2484, 0.1877, 0.75], ["P", "8f", 0.0787, 0.3125, 0.5639], ["P", "8f", 0.1013, 0.4301, 0.1847], ["P", "8f", 0.1156, 0.0556, 0.6838], ["P", "8f", 0.134, 0.1953, 0.3153], ["P", "8f", 0.1488, 0.3195, 0.8164], ["P", "8f", 0.1718, 0.0623, 0.9361]]}}, "values": {"volume_Å3_per_atom": 23.07, "density_g_per_cm3": 2.26, "formation_energy_eV_per_atom": -0.374, "band_gap_eV": 1.02, "least_direct_gap_eV": 1.12, "magnetic_order": "none"}, "measured": ["Measured at an unlisted temperature: a = 10.133 Å, b = 10.138 Å, c = 21.118 Å and β = 96.88° (Feng et al., Journal of Solid State Chemistry, 2013; COD 1562574). The relaxed volume is 2.8% larger. In the measured cell, the relaxed fractional coordinates put every atom within 0.03 Å of its measured place."], "notes_on_the_results": {"notes": ["Relaxed KSi₂P₃: space group C2/c, 48 atoms in the primitive cell, 23.07 Å³ per atom, 2.26 g/cm³", "Neighbours: K1 and K2 have 8 P at 3.32 to 3.61 Å and 2 K at 3.60 to 3.62 Å. Si1, Si2 and Si5 have 4 P at 2.28 to 2.29 Å [SiP₄ tetrahedron, angles 104 to 118°]. Si3 and Si4 have 4 P at 2.24 to 2.27 Å [SiP₄ tetrahedron, angles 107 to 116°]. P1 and P6 have 2 Si at 2.24 Å (107° apart) and 4 K at 3.32 to 3.61 Å. P2, P3, P4 and P5 have 3 Si at 2.27 to 2.29 Å and 2 K at 3.51 to 3.52 Å. The shortest Si–Si distance is 3.59 Å.", "Formation energy: −0.374 eV per atom, from bcc K (space group Im-3m), Si (space group Fd-3m) and black P (space group Cmce; measured enthalpies usually start from red P or else from white P, which lies higher).", "Magnetism: no moments survive from a start with parallel spins.", "Band gap (PBE): 1.02 eV, indirect, from a point near k = (0.27, 0.27, 0) to Γ. At their nearest, the two edges' k-points lie 0.23 Å⁻¹ apart. The least direct gap is 1.12 eV, at Γ. Here k is in the reciprocal axes of the conventional cell."]}, "run_times": {"this_calculation": ["The learned potential PET-MAD, first guess at the structure, which DFT may not use (48 atoms): 13 s on 4 vCPUs (AMD EPYC).", "PBE single point, 2 runs (48 atoms): 13 s (48 k-points) and 15 s (15 k-points, spin-polarised) on 16 vCPUs (AMD EPYC).", "PBE relaxation (48 atoms, 18 k-points, 6 steps): 23 s on 16 vCPUs (AMD EPYC).", "PBE single point with band energies, 3 runs (48 atoms, 15 k-points): from 26 s (bands at 25 k-points) to 70 s (bands at 41 k-points) on 16 vCPUs, summing to 2.1 min.", "Together these used 49 vCPU-minutes."]}}